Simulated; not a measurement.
{"formula": "ErAl2Ge2", "space_group": "P-3m1", "property": "surface energy and work function", "of": {"face": "(0 0 0 1)", "termination": "Al, with Ge at 0.65 Å beneath it as cut"}, "method": {"name": "r²SCAN on a slab", "program": "our DFT code", "known_error": "In our r²SCAN tests, work functions were 0.2 eV too low on average and up to 0.7 (37 faces of 16 crystals), and five elements' mean surface energies within 21% of measurement; compounds' are untested."}, "notes": ["The surface stress is rough: in our test on one face of a metal, it went from 0.8 to 1.9 N/m with the mesh and the thickness.", "The cut breaks 12.9 Al–Ge (2.55 Å) bonds per nm², besides 19.4 Al–Al (3.10 Å) contacts, for the two new faces together.", "The slab is bare and stoichiometric. A learned potential (PET-OMat) chose its cut and starting positions, from which r²SCAN relaxed it. A reconstruction may have been missed, and no other thickness was tried.", "The remaining notes are on the crystal's structure and ground state.", "Er is calculated as trivalent, with its 4f electrons held in the core, so their moment and levels are left out. Its PAW file is pslibrary's, regenerated with an added f projector that was set by agreement with VASP."], "values": {"surface_energy_J_per_m2": 0.83, "work_function_eV": 4.09, "tensile_surface_stress_averaged_over_directions_N_per_m": 2.2, "outer_atoms_move_out_from_slab_middle_A": {"Al": -0.11}}, "structure": {"cell": {"a": 4.23, "c": 6.557}, "sites": [["Er", "1a", 0, 0, 0], ["Al", "2d", "1/3", "2/3", 0.3549], ["Ge", "2d", "1/3", "2/3", 0.7437]], "relaxed_in": "r²SCAN", "starting_structure": "a calculated one from the Materials Project", "slab": {"atoms": 10, "thickness_A": 13.1, "surface_cell": {"a": 4.23, "b": 4.23, "gamma": 120.0}}}, "ground_state": {"method": "r²SCAN", "program": "our DFT code", "energy_above_hull_meV_per_atom": 0, "magnetic_order_without_4f_moments": "none"}, "run_times": {"this_property": ["The learned potential PET-OMat, first guess at the structure, which DFT may not use (5 atoms): 9 s on 4 vCPUs (AMD EPYC).", "The learned potential PET-OMat, screening and relaxations of candidate slabs, 3 runs (at most 112 atoms): from 18 s (1 face) to 2.8 min (12 faces) on 16 vCPUs (AMD EPYC), summing to 3.7 min.", "Our DFT code, r²SCAN relaxation in a fixed cell, 4 runs (cell with vacuum): from 10 s (10 atoms, 81 k-points, 5 steps) to 48 s (30 atoms, 36 k-points, 6 steps) on 16 vCPUs (AMD EPYC), summing to 2.2 min.", "Our DFT code, r²SCAN single point, 4 runs: from 24 s (10 atoms, 882 k-points) to 37 s (30 atoms, 78 k-points, cell with vacuum) on 16 vCPUs (AMD EPYC), summing to 2.0 min.", "Our DFT code, r²SCAN single point, 4 runs: from 12 s (10 atoms, 169 k-points, cell with vacuum) to 59 s (5 atoms, 2,106 k-points) on 4 vCPUs (AMD EPYC), summing to 2.4 min.", "Together these used 2.3 vCPU-hours.", "These runs were for 4 cuts of its faces together."]}}